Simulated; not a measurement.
{"fragment": "SiH2Cl2", "formula": "SiH2Cl2", "covered_by": "Cl*, 10 in the cell, or 8.7 a nm²", "face": "NiSi₂(111)", "about": "Part of a network of reactions for the thermal atomic layer deposition of NiSi2 on itself. The slab was cut from the crystal at rev-vdW-DF2's lattice (a = 5.437 Å), and is 10.9 Å thick, with its lowest 50% of atoms held and Si outermost. In rev-vdW-DF2 it had the lowest surface energy of 18 endings of 9 low-index faces that aren't polar, each in its smallest cell, at chemical potentials midway between those of the film's equilibria with its two neighbouring solids. In rev-vdW-DF2's tests of this slab with Cl, CO and an adatom, a finer k-mesh than the energies' moved an energy of adsorption by up to 0.02 eV (2.5%), a wider cell (where the site was the same) by 0.009 eV (1.1%), and more held layers by 0.01 eV (1.2%), where the percentages are of those energies' mean size.", "method": "Plane-wave PAW DFT in our DFT code. rev-vdW-DF2 made the structures and vibrations, from starts that learned potentials proposed, and r²SCAN+rVV10, optB88-vdW and RPBE are single points on those structures. optB88-vdW is close kin to rev-vdW-DF2, so their agreement shows little. RPBE has no dispersion, so it binds large fragments too weakly, to the slab and to each other. A star marks what is adsorbed. Energies are electronic, with no zero-point energy unless they say so. PET-MAD ran with D3 dispersion. The slab is Ni36Si72, with its lowest 54 atoms held, in a cell of 1.15 nm² by 32.5 Å, with a dipole correction. Its k-mesh is 2×2 shifted for structures and 3×3 shifted for energies, which are extrapolated from a Gaussian smearing of 0.2 eV. Each energy had a search for lower electronic states. rev-vdW-DF2's also tested for a magnet, and the other methods have spin only where it found one. In a bond or a structure the slab's atoms are marked (s) and the layer's (l), and z is from the slab's highest atom under the layer alone. Atoms count as bonded within 1.22 times the sum of their covalent radii plus 0.1 Å, and hollows of different stacking aren't told apart. Wavenumbers are with the slab held still, so by the reduced mass the stretch of a bond to one of its atoms is too low, by up to about half where that atom is much the lighter. The layer is held still too, so the stretch of a heavy atom's bond to one of its light atoms can be several times too low. The layer's copies are spectators, and whatever the equation names is added to them. Every structure has that same count, which stay whole on the slab but are arranged anew, and its energy is taken against the layer alone, as its own search arranged it, which needn't be the lowest way. What is added can squeeze the spectators into the rest of a small cell, which can cost more than on a wide face at this coverage. Only a metal atom that is added, bare or in a complex, may bond to spectators, and not if one of its ligands is their like. Any other bond to one counts as another species, and so as another step. Whether such a layer would form, or last at a process's temperature, isn't tested here.", "the_layer_alone_in_rev-vdW-DF2": {"copies_by_their_bonds": {"Cl to 1 Si": 9, "Cl to 1 Ni and 1 Si": 1}, "it_rebuilds_the_face": "It moves atoms of the slab by up to about 1.0 Å."}, "known_errors": ["Against 9 binding energies of H, O and small molecules on Ru, Rh and Ir, derived from measurements, the mean absolute error was 0.33 eV (29% of the mean size) in rev-vdW-DF2, 0.49 (43%) in r²SCAN+rVV10, 0.33 (29%) in optB88-vdW and 0.29 (25%) in RPBE. In rev-vdW-DF2, all of them were too strong. RPBE's error is mostly that of NH₃ and two alkanes, which it binds too weakly or not at all. In rev-vdW-DF2, 7 differences between them of over 0.2 eV (0.61 on average) were 25% off, and 100% had the right sign. So rev-vdW-DF2 missed our pass mark (0.2 eV and 25%, with differences under 50% off and 85% right in sign). Trends between faces are barely tested. No measured case had a halogen, a precursor or a large ligand, or was on Mo or a compound.", "That check is of clean faces. Among spectators only two values were checked, water's binding among O on Ru and CO's barrier to burning among O on Rh (with 0.44 of a layer, against the measured 0.5), and the mean absolute error was 0.18 eV (20% of the mean size) in rev-vdW-DF2, 0.33 (37%) in r²SCAN+rVV10, 0.18 (21%) in optB88-vdW and 0.27 (30%) in RPBE. These are too few for a pass.", "A lower arrangement may exist. A fragment that is no step's reactant has seldom had such a start.", "Of 161 random states and tops on covered faces, a search twice as long from another seed found one lower by over 0.1 eV for 29 (18%), by 1.12 eV at most, and only a higher one for 25. It found one for 1 of the 2 that had none.", "In 14 random cases with no spin in the narrower cells, VASP's r²SCAN+rVV10 gave the saddles' heights over their two ends within 0.008 eV of this program's on average (1.0% of their mean size), and 0.04 eV at worst."], "search": "The learned potential PET-MAD relaxed 112 starts, and then 64 changes to the lowest. The starts brought the free molecule down onto the layer or into a hole in it, or took its poses from the clean face, so a lower form may lie behind a barrier. Another learned potential relaxed the lowest again. DFT relaxed 5 of the proposed structures.", "reaction": "SiH2Cl2(g) → SiH2Cl2*", "its_energy_eV": {"covered": {"rev-vdW-DF2": -0.25, "r²SCAN+rVV10": -0.25, "optB88-vdW": -0.37, "RPBE": 0.15, "range": "0.52 eV, 204% of their mean size (0.12 eV without RPBE)", "signs": "differ, but only by RPBE's"}, "clean": {"rev-vdW-DF2": -0.36, "r²SCAN+rVV10": -0.37, "optB88-vdW": -0.45, "RPBE": 0.19}}, "rise_from_the_clean_face_eV": {"rev-vdW-DF2": 0.11, "r²SCAN+rVV10": 0.11, "optB88-vdW": 0.08, "RPBE": -0.04, "range": "0.15 eV, of values near zero (0.03 eV without RPBE)", "signs": "differ, but only by RPBE's"}, "in_rev-vdW-DF2": {"bonded": "it lies clear of the slab", "bonded_on_the_clean_face": "no bond to the slab", "bonds_to_the_slab_Å": "none, and the nearest contact is 5.03 Å", "own_bonds_Å": {"Cl1–Si2": 2.06, "Si2–H3": 1.48, "Si2–H4": 1.48, "Si2–Cl5": 2.06}, "bader_charge_e": 0.01, "bader_charges_e": {"Cl1": -0.74, "Si2": 2.75, "H3": -0.63, "H4": -0.63, "Cl5": -0.74}, "work_function_eV": {"the_layer_alone": 5.73, "with_it": 5.47}, "wavenumbers_cm-1": "16 26 27 38 39 67 178 502 555 577 683 838 928 2199 2216", "to_the_nearest_spectators_Å": ["Cl5–Cl(l) 3.64", "Cl1–Cl(l) 3.64", "Cl5–Cl(l) 3.75"], "structure_Å": "Cl1 0.00 0.00 4.28; Si2 -0.20 -1.82 5.21; H3 1.07 -2.56 5.09; H4 -0.61 -1.59 6.61; Cl5 -1.68 -2.92 4.29; Cl(l) -3.79 -2.15 1.41; Cl(l) -1.71 1.44 1.41; Cl(l) -1.63 -5.39 1.47"}, "notes_on_the_results": {"doubts": ["SiH2Cl2*, with the layer, moves an atom of the slab by about 1.09 Å, so it doesn't simply lie on the face as that was cut."]}, "run_times": ["a search for a fragment's layers with the learned potential PET-MAD (126 atoms): 3,204 s on 16 vCPUs (AMD EPYC).", "anneals by molecular dynamics, and relaxations with a learned potential, and not DFT (118 atoms): 46 s on one shared H100.", "relaxations with a learned potential, and not DFT, 2 runs (118 to 123 atoms): 1 s each on one shared H100.", "rev-vdW-DF2 relaxation of a slab in our DFT code, 8 runs (118 to 123 atoms): 61 to 586 s each on 16 vCPUs (AMD EPYC, Intel Xeon).", "rev-vdW-DF2 single point on a slab in our DFT code, with a search for lower electronic states, 4 runs (118 to 123 atoms): 31 to 1,205 s each on 16 vCPUs (AMD EPYC, Intel Xeon).", "a search for a fragment's poses with the learned potential PET-MAD (113 atoms): 754 s on 16 vCPUs (AMD EPYC).", "a search for a fragment's poses among spectators with the learned potential PET-MAD (123 atoms): 977 s on 16 vCPUs (Intel Xeon).", "r²SCAN+rVV10 single point on a slab in our DFT code, with a search for lower electronic states, 2 runs (118 to 123 atoms): 223 to 539 s each on 16 vCPUs (AMD EPYC, Intel Xeon).", "optB88-vdW single point on a slab in our DFT code, with a search for lower electronic states, 2 runs (118 to 123 atoms): 60 to 113 s each on 16 vCPUs (AMD EPYC, Intel Xeon).", "RPBE single point on a slab in our DFT code, with a search for lower electronic states, 2 runs (118 to 123 atoms): 57 to 158 s each on 16 vCPUs (AMD EPYC, Intel Xeon).", "rev-vdW-DF2 force constants of an adsorbate by finite differences in our DFT code (123 atoms): 773 s on 16 vCPUs (Intel Xeon)."]}